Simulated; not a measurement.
{"material": "A free film of monoclinic (P2₁/c) Hf0.5Zr0.5O2 with (-101) faces, 8 layers of cations thick, at its crystal's own lattice, with 1 × (O replaced by 2 Cl) on each face of the cell", "series": ["A free film of monoclinic (P2₁/c) Hf0.5Zr0.5O2 with (-101) faces, 8 layers of cations thick, at its crystal's own lattice, with both faces ended alike. What changes is the ending.", "A free film of a compound in the phase monoclinic (P2₁/c) with (-101) faces, 8 layers of cations thick, at its crystal's own lattice, with 1 × (O replaced by 2 Cl) on each face of the cell. What changes is the compound.", "A free film of Hf0.5Zr0.5O2 with faces that come from the fluorite cube's {110}, 8 layers of cations thick, at its crystal's own lattice, with 1 × (O replaced by 2 Cl) on each face of the cell. What changes is the phase and its face."], "method": "Plane-wave PAW DFT in VASP 6.6.1, with static nuclei and a 600 eV cutoff, on a neutral periodic film of Zr8Hf8O30Cl4 with 14 Å of vacuum and a dipole correction. It was cut from the crystal's r²SCAN+rVV10 structure (indexed on a cell of 5.107, 5.209 and 5.268 Å at 90.0°, 99.2° and 90.0°), with a face of 5.209 × 6.726 Å at 90.0°. Hf and Zr fill alternate planes, which cross the film. Energies are on a 2×1 k-mesh that is shifted off Γ. Levels are on a 2×2 one with Γ, which can miss a band's edge, and so are HSE06's energies, as differences from r²SCAN+rVV10's. One-shot HSE06 is HSE06's energy and levels on r²SCAN+rVV10's orbitals, without self-consistency. There is no vibrational energy, substrate or electrode. The learned potential PET-MAD, with an electrostatic term of ours, relaxed 572 arrangements of a face on 2 cuts of the crystal, with the inside held, and then 35 whole films. With its steps, r²SCAN+rVV10 relaxed 2 structures, and this is the lowest that keeps the phase. The others ended +0.06 eV from it. No larger cell was searched, and no other phase unless the film fell into it. Every atom was free, with no symmetry. The other functionals' values are single points on that structure and on its crystal's. By our own marks, a film keeps its phase if at most a twentieth of its middle layers' bonds break, as few are new, and as vectors they lie within 0.42 Å of the crystal's on average. A bond that moves by over 1.2 Å counts as broken.", "known_errors": ["We have no measured energy for this sort of ending.", "The crystals' ionisation energies in HSE06, one-shot or self-consistent, against 9 from photoemission on oxides and GaN: 7% off on average (our mark is 10%), and 3 are too large in size; the changes between them are 71% off (mark 50%), and 24 of 27 go the right way. This missed our marks.", "A search with twice the effort, from another seed, found a lower form, by over 0.02 J/m², in 3 of 34 films with an ending or moved ions that keep their phase. The largest gain was 0.09 J/m², or 8% of their mean surface energy.", "The records give the forms so found, but a film with no such start may have missed as much.", "In PBEsol, Quantum ESPRESSO's energies for each area differ from VASP's by 1.1% on average, in 82 of our bare films.", "On average over the 306 of our bare Hf0.5Zr0.5O2 films that had both, one-shot HSE06 differs from self-consistent HSE06 by 0.2% in the energy for each area, +0.05 eV (+0.6%) in the ionisation energy and +0.13 eV (+2.4%) in the gap."], "thickness_at_the_crystal's_density_nm": 1.58, "r²SCAN+rVV10_phase": "Of the 78 bonds that its middle has as cut, it has broken 0, and it has made 0 new. As vectors they lie 0.08 Å from the crystal's. The coordination there is 6.7. So it keeps its phase.", "energies": {"about": "The film's energy over that of its crystal and the gases, for the area of its two faces, so it's their mean. The cell takes up 4 HCl and gives off 2 H2O, as free molecules at 0 K.", "surface_energy_J_per_m2": {"r²SCAN+rVV10": 0.682, "r²SCAN": 0.521, "PBEsol": 0.488, "LDA": 0.624, "one-shot HSE06": 0.405, "spread_as_percent_of_the_main_value": 41}, "the_compound's_usual_phase": "monoclinic (P2₁/c)", "the_film's_energy_over_that_phase's_crystal_and_the_gases_meV_per_cation": {"r²SCAN+rVV10": 186.5, "r²SCAN": 142.4, "PBEsol": 133.3, "LDA": 170.6, "one-shot HSE06": 110.7}, "coverage": "2.85 × (O replaced by 2 Cl) per nm²", "energy_of_the_change_from_the_bare_film_eV": {"for": "each (O replaced by 2 Cl)", "r²SCAN+rVV10": -2.283, "r²SCAN": -2.202, "PBEsol": -2.001, "LDA": -2.086, "one-shot HSE06": -2.207, "methods_agree_on_the_sign": "yes"}}, "r²SCAN+rVV10_stress": {"about": "The film's stress beyond its crystal's, as the mean of its two faces. It's positive where a face would shrink, and x is along the cell's first axis.", "surface_stress_N_per_m": {"xx": 1.31, "yy": 0.78, "xy": 0.01}}, "levels_eV": {"the_top's_vacuum_over_the_bottom's": {"r²SCAN+rVV10": 0.0, "r²SCAN": 0.0, "PBEsol": 0.0, "LDA": 0.0}, "about_the_edges": "Against the vacuum beside each face. The film's own edges are its last filled and first empty levels, wherever in the film they lie. The crystal's edges are those of the bulk, placed by the mean potential at the middle layers' cations, so they leave out surface states and confinement.", "the_film's_own_edges": {"r²SCAN+rVV10": {"top": {"ionisation_energy": 8.45, "electron_affinity": 4.6}, "bottom": {"ionisation_energy": 8.45, "electron_affinity": 4.61}, "gap": 3.84}, "one-shot HSE06": {"top": {"ionisation_energy": 9.11, "electron_affinity": 4.14}, "bottom": {"ionisation_energy": 9.11, "electron_affinity": 4.15}, "gap": 4.96}}, "the_crystal's_edges": {"r²SCAN+rVV10": {"top": {"ionisation_energy": 8.99, "electron_affinity": 4.72}, "bottom": {"ionisation_energy": 8.99, "electron_affinity": 4.73}, "gap": 4.27}, "one-shot HSE06": {"top": {"ionisation_energy": 9.72, "electron_affinity": 4.27}, "bottom": {"ionisation_energy": 9.72, "electron_affinity": 4.28}, "gap": 5.45}}, "change_in_the_crystal's_ionisation_energy_from_the_bare_film_as_the_faces'_mean": {"r²SCAN+rVV10": 2.29, "one-shot HSE06": 2.28, "methods_agree_on_the_sign": "yes"}}, "r²SCAN+rVV10_structure": {"about": "Coordinations are Hoppe's effective ones, with their weighted bond lengths. An anion's charge is Bader's, with its hydrogens'. A face's anions are those down to 1.2 Å under its outer layer of cations.", "space_group_within_0.05_A": "P2_1", "its_cut_leaves_two_like_faces": true, "the_crystal": {"coordination": 6.7, "bond_A": 2.134, "bader_charge_e": 2.66, "anions": ["4 O on 3 cations at 2.09 Å, -1.31 e", "4 O on 4 cations at 2.20 Å, -1.36 e"]}, "layers_of_cations_from_the_top": {"coordination": [5.8, 6.7, 6.7, 6.7, 6.7, 6.7, 6.7, 5.8], "bond_A": [2.184, 2.135, 2.135, 2.134, 2.134, 2.135, 2.135, 2.184], "bader_charge_e": [2.59, 2.66, 2.66, 2.66, 2.66, 2.66, 2.66, 2.59]}, "spacings_between_them_A": [1.874, 2.058, 1.976, 1.985, 1.976, 2.058, 1.874], "their_changes_from_the_crystal's_percent": [-4.9, 4.1, 0.2, 0.4, 0.2, 4.0, -4.9], "each_face's_anions_and_any_foreign_ones_inside": {"top": ["1 Cl on 1 cation at 2.38 Å, -0.62 e", "1 Cl on 2 cations at 2.60 Å, -0.66 e", "4 O on 3 cations at 2.09 Å, -1.30 e"], "bottom": ["1 Cl on 1 cation at 2.38 Å, -0.62 e", "1 Cl on 2 cations at 2.60 Å, -0.66 e", "4 O on 3 cations at 2.09 Å, -1.30 e"]}, "cell_A": [[5.209, 0.0, 0.0], [0.0, 6.726, 0.0], [0.0, 0.0, 33.1]], "fractional_positions": {"Cl": "0.0350 0.1937 0.7886; 0.8105 0.7747 0.7531; 0.3114 0.7451 0.2468; 0.5352 0.3258 0.2114", "Zr": "0.9790 0.1183 0.7190; 0.4586 0.8721 0.6436; 0.9581 0.6105 0.5970; 0.4574 0.3879 0.5216; 0.9574 0.1308 0.4784; 0.4581 0.9085 0.4030; 0.9586 0.6474 0.3564; 0.4791 0.4013 0.2810", "O": "0.7713 0.3805 0.7101; 0.2471 0.3355 0.7041; 0.1918 0.8848 0.6915; 0.6836 0.0568 0.6771; 0.7553 0.6456 0.6545; 0.2670 0.5798 0.6451; 0.3171 0.1523 0.6263; 0.8251 0.3223 0.6160; 0.7550 0.9058 0.5937; 0.2420 0.8376 0.5862; 0.1685 0.4134 0.5635; 0.6660 0.5838 0.5563; 0.7426 0.1635 0.5340; 0.2568 0.0932 0.5266; 0.3256 0.6783 0.5035; 0.8256 0.8406 0.4964; 0.7568 0.4258 0.4734; 0.2426 0.3554 0.4659; 0.1661 0.9351 0.4437; 0.6687 0.1056 0.4365; 0.7419 0.6817 0.4138; 0.2551 0.6133 0.4063; 0.3251 0.1969 0.3840; 0.8173 0.3671 0.3737; 0.7670 0.9397 0.3549; 0.2554 0.8736 0.3455; 0.1832 0.4627 0.3228; 0.6917 0.6346 0.3085; 0.7471 0.1841 0.2959; 0.2714 0.1389 0.2899", "Hf": "0.0347 0.5936 0.6979; 0.5435 0.3466 0.6601; 0.0394 0.1274 0.5823; 0.5390 0.8711 0.5383; 0.0391 0.6477 0.4616; 0.5395 0.3917 0.4177; 0.0435 0.1729 0.3399; 0.5347 0.9259 0.3021"}}, "notes_on_the_results": {"doubts": ["The bare film that its change counts from lies on another cut of the crystal, so that change includes rearranging the film from one cut to the other."]}, "run_times": ["a crystal's r²SCAN+rVV10 relaxation in VASP, with steps from PET-MAD (12 atoms): 255 s on 16 vCPUs (AMD EPYC).", "a search of the faces with the learned potential PET-MAD, 6 runs (48 to 50 atoms): 146 to 491 s each on 16 vCPUs (AMD EPYC, Intel Xeon).", "a film's r²SCAN+rVV10 relaxation in VASP, with steps from PET-MAD, 8 runs (48 to 50 atoms): 436 to 1,293 s each on 16 vCPUs (AMD EPYC, Intel Xeon).", "relaxations with the learned potential PET-MAD, 2 runs (48 to 50 atoms): 40 to 52 s each on 8 vCPUs (AMD EPYC).", "a film's single points in VASP, in r²SCAN+rVV10, r²SCAN, PBEsol and the LDA, with Bader's charges by critic2, 2 runs (48 to 50 atoms): 437 to 586 s each on 16 vCPUs (AMD EPYC, Intel Xeon).", "a film's one-shot HSE06 single point in VASP, after one in r²SCAN+rVV10, 2 runs (48 to 50 atoms): 672 to 709 s each on 16 vCPUs (AMD EPYC).", "a crystal's single points in VASP, in r²SCAN+rVV10, r²SCAN, PBEsol and the LDA, with Bader's charges by critic2 (12 atoms): 119 s on 8 vCPUs (Intel Xeon).", "a crystal's one-shot HSE06 single point in VASP, after one in r²SCAN+rVV10, 2 runs (12 atoms): 100 to 210 s each on 8 vCPUs (AMD EPYC, Intel Xeon).", "a crystal's single points in VASP, in r²SCAN+rVV10, r²SCAN, PBEsol and the LDA, with Bader's charges by critic2 (12 atoms): 322 s on 16 vCPUs (AMD EPYC).", "a film's HSE06 single point in VASP, after one in r²SCAN+rVV10 (48 atoms): 4,838 s on 32 vCPUs (Intel Xeon).", "a crystal's HSE06 single point in VASP, after one in r²SCAN+rVV10 (12 atoms): 904 s on 16 vCPUs (AMD EPYC).", "a molecule's r²SCAN+rVV10 relaxation in VASP, and its single points in the other functionals, 2 runs (2 to 3 atoms): 239 to 457 s each on 16 vCPUs (AMD EPYC)."]}